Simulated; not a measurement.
{"formula": "ScMg2Cu", "space_group": "Cmcm", "property": "relaxed structure and formation energy", "method": {"name": "r²SCAN", "program": "dft", "known_error": "On alloys and other crystals with few anions or none in our tests, it missed measured formation enthalpies by 0.05 eV per atom and volumes by 1.5% on average. Its competing phases and elements may have used any of our builds. Put on one zero, their energies agreed within 0.13 meV per atom in nine of ten, but about one magnetic run in fifty ended in another state."}, "notes": ["A learned potential took the relaxation's first steps, and DFT finished it. No distortion of lower symmetry was looked for, except any that an order of spins or orbitals brings, so the crystal may be unstable against one.", "The hull is built from a list of measured and predicted phases of these elements, in the same method. Most of those were relaxed by a learned potential and then loosely by DFT, which in a few left the potential's cell as it was.", "In our tests the cohesive energies of 22 transition metals missed by 0.4 eV per atom on average, and a compound carries its elements' errors in proportion.", "The states at the Fermi level are averaged over about 0.1 eV.", "The formation energy is relative to hcp Sc (ferromagnetic in r²SCAN, unlike the real metal; the moments lower that metal by about 40 meV per Sc atom), hcp Mg and fcc Cu."], "values": {"formation_energy_eV_per_atom": -0.108, "energy_above_hull_meV_per_atom": 36, "cohesive_energy_eV_per_atom": 2.94, "band_gap_eV": 0.0, "states_at_fermi_level_per_eV_per_atom": 0.66, "unenhanced_sommerfeld_coefficient_mJ_per_K2_per_mol_of_atoms": 1.57, "density_g_per_cm3": 3.32, "volume_Å3_per_atom": 19.62, "magnetic_order": "none", "dimensions_of_bonding": 3, "is_polar": false, "nearest_neighbours_Å": {"Mg–Cu": 2.67, "Sc–Cu": 2.7}, "neighbours": {"Sc": "3 Cu (2 at 2.70 and 1 at 3.16 Å, the nearest two 83° apart), 10 Mg (4 at 3.22, 4 at 3.23 and 2 at 3.51 Å) and 2 Sc at 3.58 Å", "Mg": "3 Cu (2 at 2.67 and 1 at 2.82 Å), 3 Mg (2 at 3.01 and 1 at 3.06 Å) and 4 Sc (2 at 3.22 and 2 at 3.23 Å)", "Cu": "6 Mg (4 at 2.67 and 2 at 2.82 Å) and 3 Sc (2 at 2.70 and 1 at 3.16 Å)"}, "shortest_distances_of_other_pairs_Å": {"Cu–Cu": 3.58}, "lowest_mixture_of_other_formulas": [{"formula": "ScMg4Cu", "space_group": "Cmmm", "share_of_atoms": 0.643, "formation_energy_eV_per_atom": -0.1, "structure_is_by_analogy": true}, {"formula": "Sc2MgCu2", "space_group": "P4/mbm", "share_of_atoms": 0.357, "formation_energy_eV_per_atom": -0.224, "structure_is_by_analogy": true}], "energy_above_that_mixture_meV_per_atom": 36}, "structure": {"cell": {"a": 3.581, "b": 10.376, "c": 8.449}, "sites": [["Sc", "4c", 0, 0.062, 0.25], ["Mg", "8f", 0, 0.3588, 0.0517], ["Cu", "4c", 0, 0.757, 0.25]], "relaxed_in": "r²SCAN", "before_relaxation": {"source": "a calculated one from the Alexandria database", "space_group": "Cmcm", "cell": {"a": 3.682, "b": 10.34, "c": 8.348}, "sites": [["Sc", "4c", 0, 0.0608, 0.25], ["Mg", "8f", 0, 0.359, 0.0522], ["Cu", "4c", 0, 0.757, 0.25]]}}, "notes_on_the_results": {"notes": ["Another structure of this formula, one from Alexandria in space group I4/mmm, lies 19 meV per atom below the crystal. That structure has a formation energy of −0.127 eV per atom and 19.5 Å³ per atom, and is listed with 8 atoms in its primitive cell. On its own mesh of k-points, that structure's gap is zero in r²SCAN.", "No lower state came from starting with parallel or opposed spins."]}, "run_times": {"relaxation_and_ground_state": ["The learned potential PET-MAD, first guess at the structure, which DFT may not use (8 atoms): 9 s on 4 vCPUs (Intel Xeon).", "r²SCAN single point, 8 runs (8 atoms): from 8 s (240 k-points, light settings) to 28 s (240 k-points, spin-polarised, light settings) on 4 vCPUs, summing to 1.9 min.", "r²SCAN single point, 4 runs (16 atoms, spin-polarised, light settings): from 10 s (120 k-points) to 21 s (150 k-points) on 16 vCPUs (AMD EPYC), summing to 58 s.", "r²SCAN relaxation, 2 runs (8 atoms): 9 s (240 k-points, 6 steps) and 12 s (576 k-points, 4 steps) on 16 vCPUs (AMD EPYC).", "r²SCAN single point with band energies (8 atoms, 288 k-points, bands at 238 k-points): 19 s on 16 vCPUs (Intel Xeon).", "Together these used 34 vCPU-minutes."]}}